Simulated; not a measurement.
{"formula": "CeNi2", "space_group": "Fd-3m", "property": "orbital make-up of the electronic states", "method": {"name": "r²SCAN, with Löwdin's projections of the states", "program": "our DFT code", "known_error": "In our tests on 61 crystals, our DFT code and VASP agreed within 0.05 eV on a centre and 1 point on a share nine times in ten, but another choice of orbitals often changes a share by 10 to 60% of itself, and typically moves a centre by 0.1 eV, or by 0.3 for an early metal's d and 0.7 for a metal's p."}, "notes": ["Our DFT code projects the states on free atoms' orbitals, made orthogonal by Löwdin's method, and our own script averages over energy, so counts and shares are approximate.", "A shell's centre is the mean energy of the middle 80% of its filled states, over all its element's atoms, and its marks are the means around their 10% and 90% points. Its count includes its share of the bonds, so a formally empty shell has one too.", "Energies are from the Fermi level, and states are counted down to −12 eV, or −17 for Ce 5d. A shell may have gaps between its marks, so its centre is a mean and needn't be a level. Weight in a distant band can pull a mark far out, and the centre too.", "Densities of states are of both spins, and are converged to about 5%, except beside narrow peaks and in dips. Those at the Fermi level are averaged over about 0.1 eV, so beside a steep edge they take in its tail.", "The rest of the states lies in shells that aren't named, such as most elements' outer s, or in no orbital, as between the atoms. Most metals' empty p shells aren't projected on, so their neighbours' counts and shares take in part of that weight.", "The d shell of Ce is wide enough to take in part of the neighbours' states, so its weight in the filled states and at the Fermi level can be too high.", "These states are calculated without spin–orbit coupling, which would split Ce 4f.", "The remaining notes are on the crystal's structure and ground state.", "r²SCAN leaves the 4f electron of trivalent Ce at the Fermi level, which can make an insulator a metal. A partly filled 4f shell has several states in r²SCAN, and a calculation can end in one that is up to 0.1 eV per atom above the lowest."], "structure": {"origin_choice": 2, "cell": {"a": 7.122}, "sites": [["Ce", "8a", 0.125, 0.125, 0.125], ["Ni", "16d", 0.5, 0.5, 0.5]], "relaxed_in": "r²SCAN", "starting_structure": "a measured one from the Crystallography Open Database"}, "values": {"filled_shells": {"Ce 5d": {"electrons_per_atom": 2.7, "centre_eV": -2.86, "lower_mark_eV": -5.0, "upper_mark_eV": -0.5}, "Ce 4f": {"electrons_per_atom": 1.1, "centre_eV": -1.07, "lower_mark_eV": -3.0, "upper_mark_eV": -0.1}, "Ni 3d": {"electrons_per_atom": 8.8, "centre_eV": -2.24, "lower_mark_eV": -3.4, "upper_mark_eV": -1.1}}, "states_at_the_fermi_level_per_eV_per_atom": 1.44, "mean_states_per_eV_per_atom_in_ranges_from_the_fermi_level": {"−1.5 to 0 eV": 1.14, "−0.3 to 0 eV": 1.14, "0 to 0.3 eV": 2.29, "0 to 1.5 eV": 3.35}, "shares_at_the_fermi_level_percent": {"Ce 4f": 54, "Ni 3d": 24, "Ce 5d": 14, "the rest": 8}, "states_at_the_fermi_level_per_eV_per_atom_of_its_element": {"Ce 5d": 0.58, "Ce 4f": 2.34, "Ni 3d": 0.53}}, "ground_state": {"method": "r²SCAN", "program": "our DFT code", "energy_above_hull_meV_per_atom": 35, "magnetic_order": "none"}, "notes_on_the_results": {"notes": ["Within 1.5 eV of the Fermi level the density of states, per eV and atom and averaged over about 0.1 eV, is highest (6.07) at +0.90 eV. It stays above half of that from +0.23 to +1.03 eV. Within 1.5 eV of the Fermi level it is lowest (0.69) at −1.00 eV."]}, "run_times": {"this_property": ["Our DFT code, r²SCAN single point with density of states (6 atoms, 9×9×9 k-mesh, 16×16×16 k-mesh for the density of states): 20 s on 4 vCPUs (AMD EPYC)."]}}